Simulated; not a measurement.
{"formula": "La4GeSbS2", "space_group": "P2/m", "property": "electric field gradients and quadrupole couplings", "method": {"name": "r²SCAN+rVV10", "program": "dft", "known_error": "In our tests on 74 crystals, 83 quadrupole couplings of various elements lay typically 10% from the measured ones, and within 25% four times in five, though small ones can be far off."}, "notes": ["The gradients are for atoms at rest. Vzz is the tensor's principal value of largest size. A coupling is the size of eQVzz/h, for the isotope's tabulated quadrupole moment Q (Stone, IAEA, INDC(NDS)-0833, 2021). A site's number counts its element's sites in the structure's order.", "Spin–orbit coupling is left out, which can move the gradients at and beside Sb. In our tests it moved some heavy elements' by next to nothing, and Bi's in Bi₂Se₃ by over half."], "caution": "Some of these results are doubtful; see the notes after them.", "values": {"sites": {"La1": {"Vzz_1e21_V_per_m2": 2.03, "asymmetry": 0.33, "isotope": "139La", "quadrupole_coupling_size_MHz": 10.1, "highest_NQR_line_MHz": 2.14}, "La2": {"Vzz_1e21_V_per_m2": 2.2, "asymmetry": 0.28, "isotope": "139La", "quadrupole_coupling_size_MHz": 10.9, "highest_NQR_line_MHz": 2.32}, "Ge": {"Vzz_1e21_V_per_m2": 0.89, "asymmetry": 0.89, "isotope": "73Ge", "quadrupole_coupling_size_MHz": 4.22, "highest_NQR_line_MHz": 0.656}, "Sb": {"Vzz_1e21_V_per_m2": 2.39, "asymmetry": 0.8, "Vzz_axis": "at 52° to its shortest bond (to La)", "isotope": "121Sb", "quadrupole_coupling_size_MHz": 31.3, "highest_NQR_line_MHz": 8.57}, "S1": {"Vzz_1e21_V_per_m2": -1.28, "asymmetry": 0.14, "isotope": "33S", "quadrupole_coupling_size_MHz": 2.15, "highest_NQR_line_MHz": 1.08}, "S2": {"Vzz_1e21_V_per_m2": -1.53, "asymmetry": 0.3, "isotope": "33S", "quadrupole_coupling_size_MHz": 2.57, "highest_NQR_line_MHz": 1.3}}}, "structure": {"cell": {"a": 7.451, "b": 4.368, "c": 7.599, "beta": 109.75}, "sites": [["La", "2m", 0.2604, 0, 0.7632], ["La", "2n", 0.2548, 0.5, 0.2432], ["Ge", "1a", 0, 0, 0], ["Sb", "1f", 0, 0.5, 0.5], ["S", "1e", 0.5, 0.5, 0], ["S", "1g", 0.5, 0, 0.5]], "relaxed_in": "r²SCAN+rVV10", "starting_structure": "a calculated one from the Alexandria database"}, "ground_state": {"method": "r²SCAN+rVV10", "program": "dft", "energy_above_hull_meV_per_atom": 51, "magnetic_order": "none"}, "notes_on_the_results": {"notes": ["By Löwdin's projections, Sb's p orbital along the axis of Vzz holds 1.29 electrons, and the two across it 1.27 each on average. These counts move charge from anions to cations, so they compare only between sites with like neighbours, and to about 0.03 electron. In our tests an imbalance of under 0.2 electron followed the gradient poorly.", "At La1, La2, Ge, S1 and S2, a coarser mesh of k-points may change the gradient by up to a quarter, or by 0.04 × 10²¹ V/m² where it is small.", "Where the asymmetry is near 1, Vzz's sign and axis say little."]}, "run_times": {"this_property": ["r²SCAN+rVV10 single point with electric field gradients, 2 runs (8 atoms): 19 s (864 k-points) and 35 s (1,760 k-points) on 16 vCPUs (AMD EPYC).", "r²SCAN+rVV10 single point (8 atoms, 384 k-points): 21 s on 16 vCPUs (AMD EPYC).", "Together these used 20 vCPU-minutes."]}}